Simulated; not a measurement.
{"formula": "AgCu2SiS4", "space_group": "I-42m", "property": "optical response and colour of a metal", "method": {"name": "r²SCAN", "program": "dft", "known_error": "In our tests on 21 metals, its reflectance near 633 nm missed the measured one by 4 percentage points in the median, but by 19 to 28 in copper, TiN and AuAl₂, and in an earlier test by 38 in VN."}, "notes": ["The spectrum is that of independent particles, without local fields or spin–orbit coupling. The free electrons' damping isn't calculated, but taken as 0.1 eV. The transitions between bands are smeared by 0.1 eV, and their lifetimes, which would smooth peaks and dips, are left out.", "A reflectance is a flat surface's at normal incidence, and the colour is that of its mirror reflection in daylight. They and ε are means over polarisations. The film is free-standing and has that mean ε, and the sunlight is AM1.5G. The sphere is far smaller than the wavelength, and a value for a range is a mean over photon energy.", "r²SCAN puts the filled d bands of Cu too high, so any transitions from them begin too low, in a true metal by some tenths of an eV. These are the figures of the magnetic order that is given, and can change much with that order. The plasma energy and colour can be far off if the moments are false.", "The lowest plasmon is taken as the first energy at which ε₁ rises through zero with an ε₂ under 2, or under 5 if that zero is sharp. The strongest peak of energy loss can lie far higher. Over 8 eV ε₁ often grazes zero, so the plasmon can be many eV wide, and another zero could have counted. Its energy hasn't been tested against measurement."], "caution": "The crystal's structure or ground state is in some doubt; see the notes after the results.", "structure": {"cell": {"a": 5.475, "c": 9.971}, "sites": [["Ag", "2a", 0, 0, 0], ["Cu", "4d", 0, 0.5, 0.25], ["Si", "2b", 0, 0, 0.5], ["S", "8i", 0.2209, 0.2209, 0.3709]], "relaxed_in": "r²SCAN", "starting_structure": "a calculated one from the Alexandria database"}, "values": {"unscreened_plasma_energy_of_free_electrons_eV": 1.95, "least_unscreened_plasma_energy_over_polarisations_eV": 1.77, "polarisation_of_plasmon_and_onset": "across c", "lowest_plasmon_eV": 17.99, "interband_onset_eV": null, "reflectance_percent": {"450 nm": 18, "550 nm": 14, "633 nm": 10, "650 nm": 10}, "permittivity_at_633_nm": {"ε1": 3.6, "ε2": 0.64}, "interband_ε2": {"0.5 eV": 19, "0.75 eV": 9.5, "1 eV": 4.7, "1.25 eV": 2.0, "1.5 eV": 1.4, "2 eV": 0.54, "3 eV": 0.27, "5 eV": 8.7}, "colour_CIELAB": {"L*": 43, "a*": -3, "b*": -10, "C*": 11}, "sunlight_absorbed_by_an_opaque_piece_percent": 75, "daylight_through_a_10_nm_film_percent": 92, "width_of_hyperbolic_range_eV": 0.0, "absorption_of_a_small_sphere_in_water_um2_per_um3": {"400 to 700 nm": 1.4, "700 to 1350 nm": 17}, "mean_interband_ε2_from_800_to_2500_nm": 5.9}, "ground_state": {"method": "r²SCAN", "program": "dft", "energy_above_hull_meV_per_atom": 7, "magnetic_order": "ferromagnetic", "kind_of_order_is_decided_in_this_method": false}, "notes_on_the_results": {"notes": ["The free electrons' plasma energy is 1.95 eV (2.0 across c and 1.8 along c). The plasmon is given for light polarised across c, where the crystal conducts best. That polarisation's ε₁ first rises through zero at 1.32 eV, but with an ε₂ of 2.5 that is too damped to count as a plasmon. With such a loss a zero counts only if its width is under a fifth of its energy, and this one's width is 0.61 eV. The lowest zero that is sharp, or has little loss, is the plasmon at 17.99 eV. By axis, the lowest plasmons are: none under 8 eV (a zero at 1.32 eV is too damped) across c and 1.28 eV along c.", "Up to 8 eV, the mean ε₂ of the transitions between bands has a local peak of 9.6 at 4.7 eV. For light polarised across c, the ε₂ of the transitions between bands is already over 1 at 0.3 eV, the lowest energy that is looked at, so no onset is given. But it falls under 1 higher up. Counting only energies below 5 eV, it stays there longest from 1.71 eV, and that stretch ends at 3.41 eV. A clear window, in which it stays under 1 just above the plasmon, is looked for only where the plasmon lies under 5 eV.", "Between 0.5 and 5 eV, a small sphere of it in water absorbs with its most prominent peak at 1.11 eV, where its cross-section for each volume is 42 μm² per μm³ and ε is −2.9 + 1.7i. The sphere's plasmon needs ε₁ near −3.5 and a small ε₂.", "The remaining notes are on the crystal's structure and ground state.", "The magnetic order is undecided, since the lowest states are too close to rank with confidence. DFT often gives a metal weak moments that the real one lacks, so this one's may not be real."]}, "run_times": {"this_property": ["r²SCAN single point with independent-particle optics (8 atoms, 600 k-points, 87 bands, k·p interpolation between the k-points, spin-polarised): 1.9 min on 4 vCPUs (AMD EPYC)."]}}